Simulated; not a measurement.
{"formula": "Nb2O5", "space_group": "C2", "property": "large polarons", "method": {"name": "r²SCAN, by Fröhlich's model and Feynman's solution of it, from the band masses, the Born charges and the vibrations at Γ", "program": "dft", "known_error": "In our tests on six simple semiconductors and halides, the electrons' coupling lay within 20% of the value that follows from measurements in five (listed by Devreese, arXiv:cond-mat/0004497) and was half of it in CuCl (whose measured phonon we took from memory), and holes, edges of d or f bands and compounds of Pb, Bi or Po weren't tested."}, "notes": ["The remaining notes are on the crystal's structure and ground state.", "The gap in r²SCAN is typically 20 to 30% too narrow, by our tests."], "caution": "Some of these results are doubtful; see the notes after them.", "values": {"electron_frohlich_coupling": null, "electron_polaron_binding_meV": null, "electron_polaron_mass_m_e": null, "hole_frohlich_coupling": null, "hole_polaron_binding_meV": null, "hole_polaron_mass_m_e": null, "mean_longitudinal_polar_phonon_meV": null}, "structure": {"cell": {"a": 6.089, "b": 5.152, "c": 5.763, "beta": 118.44}, "sites": [["Nb", "4c", 0.1908, 0, 0.7944], ["O", "2a", 0, 0.2421, 0], ["O", "4c", 0.0765, 0.6739, 0.8529], ["O", "4c", 0.1758, 0.0224, 0.4633]], "relaxed_in": "r²SCAN", "starting_structure": "a calculated one from the Materials Project"}, "ground_state": {"method": "r²SCAN", "program": "dft", "energy_above_hull_meV_per_atom": 354, "magnetic_order": "none"}, "notes_on_the_results": {"notes": ["A vibration at Γ is too near zero to tell whether the crystal would distort. It lies at 17i cm⁻¹, and its kinetic energy is 71% O and 29% Nb. The model can't be solved with that vibration. ε∞, which doesn't depend on the vibrations, is 6.25.", "The remaining notes are on the crystal's structure and ground state.", "The crystal lies 354 meV per atom above another structure of this formula, a measured one (COD 1528678) in space group C2/c."]}, "run_times": {"this_property": ["r²SCAN DFPT Γ-point phonons, permittivity and Born charges with their ground state (7 atoms, 192 k-points, further k-points of its own for the field's response): 3.1 min on 4 vCPUs (AMD EPYC 7571).", "r²SCAN DFPT Γ-point phonons with their ground state (7 atoms, 720 k-points): 5 s on one H100 GPU.", "r²SCAN single point with band energies (7 atoms, 120 k-points, bands at 189 k-points): 17 s on 4 vCPUs (Intel Xeon Platinum 8375C).", "r²SCAN single point with band energies (7 atoms, 120 k-points, bands at 105 k-points): 9 s on 16 vCPUs (Intel Xeon).", "Together these used 16 vCPU-minutes and 5 s of an H100."]}}